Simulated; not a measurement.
{"material": "amorphous Ga₀.₅Si₀.₅O₁.₀₇N₀.₄₆ on monolayer MoS₂", "family": "amorphous insulators on monolayer channels", "design": {"channel": "MoS2", "host": "Si", "guest": "Ga", "share": 0.5, "nitrogen": 0.3}, "what": "one periodic stack of amorphous Ga₀.₅Si₀.₅O₁.₀₇N₀.₄₆ and monolayer MoS₂, with two interfaces", "formula": "Ga27Mo12H8N25O61S24Si27", "method": "A stack is periodic, with one perfect trigonal prismatic sheet of 12 formula units between the two faces of a film of the insulator. The film was melted and quenched alone by the learned potential PET-MAD, with every mass set to 25 u, and four hydrogens on each face, which extra anions balance (two H₂O in an oxide). Restraints kept it within 21 Å, the anions apart, and each hydrogen on an anion near its face. That potential, with D3's dispersion, laid the sheet on the film and set the stack's height. Then r²SCAN+rVV10 relaxed its atoms for up to about eight steps at Γ, and r²SCAN at one other k-point lined up the sheet and the film's middle by the potentials at their atoms. The insulator's edges are medians over 6 cells of the glass alone, which PET-MAD quenched and r²SCAN relaxed. They are from PBE0 with 1/ε∞ of exact exchange, in one snapshot of PET-MAD's zero-point and 300 K vibrations. The sheet is cut from the 2H crystal, as r²SCAN+rVV10 relaxes that. Its edges are the free sheet's in HSE06, each moved as spin–orbit coupling moves r²SCAN's. The code is our DFT code, but for the crystal, the spin–orbit shifts and the glass's ε∞, which are VASP's.", "check_against_measurements": {"summary": "This method failed its check, against 20 barriers for holes by photoemission on MoS₂ and WS₂ of one or more layers. A change of insulator was 1.31 eV off (root mean square), where 0.5 was allowed and predicting no change gives 1.28. The values were 1.0 eV off, and the worst, one each of TiO₂ and ZnO, 2.5 eV. Three changes of channel on silica were 0.95 eV off, against 0.57. Six conduction edges by internal photoemission were from 0.4 eV too low to 1.4 eV too high. These figures are from before hydrogen was tethered to the anions in the melt. The channel's gap, which the barrier for electrons subtracts, is unchecked, as are the density, the permittivity and the bonds.", "properties": {}}, "caveats": ["The barriers rest on the dipoles of the film's faces, which the potential and the assumed amount of hydrogen set, and the standard errors leave that out. The potential feels no long-range field, and nothing keeps a film unpolarised. So a stack's barriers are for the film's middle, between faces whose own can differ by 2 eV. An insulator that is grown on a sheet may meet it quite differently, and its screening of the sheet's gap isn't included.", "A stack has a gap if r²SCAN gives it over 0.3 eV at its one k-point. The others are averaged in, and the mean is unsound if they are the majority.", "By our own rule, a cell is partly crystallised if its cations' strongest Bragg peak is over half a perfect crystal's. Glassy ones have 0.15 to 0.4 of it, and some lie between.", "The hybrid's gaps of these glasses can miss those of real films by about 2 eV either way. Silica's is 9.9 eV against a measured 8.9 (Afanas'ev and Stesmans, 2000).", "The quick quench leaves defects in some films, such as molecules of water, or silicon with under four anions."], "against_photoemission": "This very pair wasn't compared. In the check's SiO₂ on monolayer MoS₂, the insulator's conduction edge over the channel's valence edge is 1.41 eV above one group's measured value. In the check's SiO₂ on multilayer MoS₂, the insulator's conduction edge over the channel's valence edge is 0.97 eV above one group's measured value. Nitrogen moves the valence edge, and this design may miss by another amount.", "this_stack": {"electron_barrier_ev": 2.244, "hole_barrier_ev": 0.956, "r2scan_gap_at_one_k_point_ev": 1.292}, "mean_of_all_stacks": {"electron_barrier_ev": 1.53, "hole_barrier_ev": 1.676, "percent_with_a_gap": 81.25}, "partly_crystallised": false, "strongest_bragg_peak_of_the_cations": 0.172, "closest_pair_across_without_hydrogen": {"atoms": "S–O", "angstrom": 2.83}, "hydrogens_on_no_anion": 0, "oxygens_with_two_or_more_hydrogens": 1, "silicons_with_under_four_anions": 0, "quench_ps": 14.7, "structure_from_learned_potential": {"lattice_angstrom": [[11.0, 0.0, 0.0], [-5.5, 9.526, 0.0], [0.0, 0.0, 26.094]], "sites_fractional": [["Mo", 0.1485, 0.6656, 0.0507], ["S", 0.8178, 0.3345, 0.9911], ["S", 0.8116, 0.3324, 0.1091], ["Mo", 0.313, 0.9974, 0.0496], ["S", 0.9797, 0.6668, 0.9925], ["S", 0.9808, 0.6652, 0.1102], ["Mo", 0.149, 0.1644, 0.0516], ["S", 0.8143, 0.8323, 0.991], ["S", 0.8127, 0.8294, 0.1102], ["Mo", 0.3149, 0.4979, 0.051], ["S", 0.9813, 0.165, 0.9922], ["S", 0.9806, 0.1638, 0.1117], ["Mo", 0.48, 0.8316, 0.0496], ["S", 0.1477, 0.4963, 0.9921], ["S", 0.1483, 0.4989, 0.1105], ["Mo", 0.4809, 0.333, 0.0498], ["S", 0.146, 0.9984, 0.9911], ["S", 0.1488, 0.9974, 0.1106], ["Mo", 0.6473, 0.6647, 0.0502], ["S", 0.3127, 0.331, 0.9911], ["S", 0.3167, 0.3326, 0.1105], ["Mo", 0.8123, 0.9964, 0.0513], ["S", 0.4797, 0.6638, 0.9907], ["S", 0.4816, 0.6668, 0.1098], ["Mo", 0.6471, 0.1651, 0.0488], ["S", 0.3133, 0.8312, 0.9901], ["S", 0.3161, 0.8341, 0.1092], ["Mo", 0.8126, 0.4989, 0.0504], ["S", 0.4795, 0.1651, 0.9898], ["S", 0.4805, 0.1653, 0.1082], ["Mo", 0.9804, 0.8328, 0.0511], ["S", 0.6476, 0.499, 0.9904], ["S", 0.6467, 0.4985, 0.1099], ["Mo", 0.9811, 0.3322, 0.0518], ["S", 0.648, 0.9972, 0.9902], ["S", 0.6442, 0.9992, 0.109], ["Ga", 0.615, 0.5329, 0.346], ["Ga", 0.3553, 0.5089, 0.7565], ["Si", 0.9823, 0.2326, 0.4856], ["O", 0.8099, 0.6413, 0.3245], ["N", 0.7579, 0.6966, 0.4344], ["N", 0.7054, 0.4346, 0.3922], ["O", 0.0064, 0.8737, 0.2711], ["O", 0.8168, 0.9768, 0.5863], ["O", 0.8867, 0.6327, 0.233], ["O", 0.2632, 0.3437, 0.3511], ["Si", 0.3311, 0.4795, 0.3936], ["O", 0.0078, 0.3998, 0.8388], ["N", 0.5028, 0.5951, 0.3782], ["O", 0.8833, 0.1261, 0.7057], ["O", 0.082, 0.3798, 0.637], ["N", 0.5763, 0.8675, 0.4557], ["Si", 0.0936, 0.0343, 0.2925], ["O", 0.0572, 0.5168, 0.5466], ["N", 0.8031, 0.3349, 0.3016], ["N", 0.7018, 0.1989, 0.879], ["Si", 0.7791, 0.1887, 0.6889], ["O", 0.649, 0.1403, 0.7285], ["O", 0.3278, 0.2832, 0.6195], ["Si", 0.9667, 0.0907, 0.3881], ["Ga", 0.5881, 0.2295, 0.3995], ["N", 0.2193, 0.791, 0.5796], ["O", 0.4639, 0.9195, 0.8461], ["O", 0.1466, 0.4175, 0.7385], ["O", 0.7511, 0.3041, 0.514], ["N", 0.2185, 0.6915, 0.2177], ["Si", 0.3956, 0.9295, 0.594], ["N", 0.1307, 0.9342, 0.4458], ["Si", 0.7352, 0.5776, 0.6154], ["O", 0.631, 0.2253, 0.2151], ["O", 0.635, 0.8404, 0.8608], ["O", 0.9762, 0.7401, 0.7583], ["Ga", 0.482, 0.141, 0.7371], ["Si", 0.4463, 0.3775, 0.6631], ["O", 0.3665, 0.9305, 0.2633], ["Ga", 0.6413, 0.7609, 0.7986], ["O", 0.9094, 0.5762, 0.8351], ["O", 0.2734, 0.5548, 0.5765], ["Ga", 0.0449, 0.0206, 0.8321], ["N", 0.0646, 0.04, 0.7576], ["N", 0.5191, 0.9567, 0.549], ["N", 0.6882, 0.1367, 0.4017], ["N", 0.3242, 0.036, 0.6058], ["N", 0.9468, 0.141, 0.8117], ["Si", 0.3618, 0.1918, 0.5786], ["O", 0.0345, 0.0224, 0.3526], ["O", 0.2219, 0.5407, 0.3855], ["Ga", 0.1132, 0.3234, 0.8033], ["Si", 0.1583, 0.8955, 0.6092], ["O", 0.8073, 0.977, 0.4046], ["Si", 0.6836, 0.8905, 0.2515], ["O", 0.7269, 0.7671, 0.263], ["O", 0.3214, 0.4148, 0.4491], ["O", 0.5716, 0.4948, 0.6269], ["Si", 0.3666, 0.7851, 0.2553], ["O", 0.8092, 0.5816, 0.6684], ["Ga", 0.1217, 0.0579, 0.495], ["Si", 0.7127, 0.0282, 0.4393], ["N", 0.5236, 0.3902, 0.2983], ["Si", 0.3584, 0.0128, 0.3131], ["Ga", 0.623, 0.3011, 0.2805], ["Si", 0.22, 0.6554, 0.5499], ["O", 0.8944, 0.5888, 0.4686], ["Si", 0.4494, 0.8759, 0.4903], ["O", 0.7134, 0.6416, 0.8034], ["O", 0.7152, 0.9995, 0.2976], ["N", 0.0669, 0.1522, 0.2586], ["O", 0.1987, 0.1261, 0.869], ["O", 0.8111, 0.1034, 0.4913], ["N", 0.3206, 0.926, 0.7468], ["Si", 0.9083, 0.0429, 0.7521], ["O", 0.5303, 0.2568, 0.5716], ["Ga", 0.1359, 0.9284, 0.7369], ["Si", 0.6577, 0.3668, 0.5374], ["O", 0.7338, 0.1595, 0.6294], ["O", 0.0563, 0.6215, 0.325], ["Ga", 0.9335, 0.1395, 0.2123], ["Ga", 0.0503, 0.6426, 0.2483], ["O", 0.4051, 0.4726, 0.697], ["Ga", 0.1108, 0.2955, 0.3052], ["O", 0.1359, 0.4622, 0.288], ["Ga", 0.8487, 0.2138, 0.844], ["Ga", 0.275, 0.8095, 0.6866], ["Si", 0.8523, 0.7321, 0.2709], ["N", 0.395, 0.1861, 0.4097], ["N", 0.2655, 0.0918, 0.2986], ["N", 0.3028, 0.3929, 0.8139], ["N", 0.4602, 0.1926, 0.8053], ["O", 0.5214, 0.1377, 0.3238], ["O", 0.8889, 0.2789, 0.213], ["Si", 0.2949, 0.9968, 0.4214], ["Si", 0.1881, 0.5849, 0.3307], ["N", 0.2921, 0.185, 0.5204], ["Si", 0.1213, 0.4044, 0.5768], ["Si", 0.885, 0.8871, 0.5692], ["O", 0.4521, 0.7026, 0.7748], ["Si", 0.0537, 0.5698, 0.8428], ["O", 0.3116, 0.7189, 0.4978], ["O", 0.3959, 0.9717, 0.4607], ["N", 0.5967, 0.4256, 0.4882], ["Ga", 0.336, 0.2478, 0.8257], ["Ga", 0.7647, 0.1621, 0.335], ["O", 0.1203, 0.6311, 0.8986], ["Si", 0.0602, 0.4354, 0.6913], ["O", 0.9868, 0.3599, 0.4533], ["O", 0.7778, 0.972, 0.2021], ["Ga", 0.7086, 0.0519, 0.5728], ["O", 0.0463, 0.9377, 0.5888], ["O", 0.7871, 0.7286, 0.5883], ["N", 0.1182, 0.8414, 0.6708], ["O", 0.9608, 0.2128, 0.3542], ["Ga", 0.9453, 0.7972, 0.4532], ["O", 0.892, 0.3596, 0.7007], ["O", 0.1778, 0.6514, 0.8023], ["Ga", 0.4031, 0.3111, 0.4693], ["O", 0.9467, 0.8354, 0.8487], ["Si", 0.879, 0.6986, 0.8118], ["Ga", 0.9229, 0.4478, 0.4943], ["O", 0.4297, 0.8744, 0.6472], ["O", 0.7725, 0.4946, 0.5727], ["O", 0.5155, 0.8073, 0.2355], ["O", 0.0456, 0.155, 0.4443], ["Ga", 0.3515, 0.8034, 0.7928], ["O", 0.7641, 0.8985, 0.7576], ["O", 0.3346, 0.7161, 0.3121], ["Ga", 0.8555, 0.4926, 0.3426], ["O", 0.4768, 0.2701, 0.6951], ["Ga", 0.9764, 0.6623, 0.6945], ["N", 0.0593, 0.2641, 0.5414], ["O", 0.2985, 0.924, 0.3664], ["Ga", 0.3714, 0.2559, 0.3379], ["O", 0.1156, 0.6065, 0.6898], ["Ga", 0.6121, 0.7341, 0.4258], ["Ga", 0.5301, 0.1117, 0.8464], ["O", 0.9288, 0.9116, 0.5076], ["Si", 0.7277, 0.5319, 0.4475], ["H", 0.8851, 0.3137, 0.2482], ["H", 0.5737, 0.2068, 0.1845], ["H", 0.2103, 0.6121, 0.1954], ["H", 0.7287, 0.2397, 0.2074], ["H", 0.7255, 0.2988, 0.8875], ["H", 0.0642, 0.6502, 0.9221], ["H", 0.5345, 0.8873, 0.8586], ["H", 0.6462, 0.797, 0.8911]]}, "structure_after_r2scan": {"lattice_angstrom": [[11.0, 0.0, 0.0], [-5.5, 9.526, 0.0], [0.0, 0.0, 26.094]], "sites_fractional": [["Mo", 0.1405, 0.6674, 0.0483], ["S", 0.8093, 0.3368, 0.9882], ["S", 0.805, 0.3345, 0.107], ["Mo", 0.3054, 0.0001, 0.0472], ["S", 0.9726, 0.6695, 0.9896], ["S", 0.9736, 0.6678, 0.1081], ["Mo", 0.1405, 0.1673, 0.0483], ["S", 0.8065, 0.8346, 0.9881], ["S", 0.8055, 0.8329, 0.1077], ["Mo", 0.3067, 0.5001, 0.0485], ["S", 0.973, 0.1674, 0.9887], ["S", 0.9729, 0.1664, 0.1085], ["Mo", 0.473, 0.8347, 0.0475], ["S", 0.1404, 0.4991, 0.9894], ["S", 0.14, 0.5004, 0.1083], ["Mo", 0.473, 0.3349, 0.0473], ["S", 0.1385, 0.0008, 0.9879], ["S", 0.1407, 0.001, 0.1082], ["Mo", 0.6397, 0.6674, 0.0478], ["S", 0.3054, 0.3339, 0.9879], ["S", 0.3076, 0.3339, 0.1081], ["Mo", 0.8052, 1.0, 0.0483], ["S", 0.4725, 0.6668, 0.988], ["S", 0.4737, 0.6687, 0.1079], ["Mo", 0.6402, 0.1678, 0.0466], ["S", 0.3056, 0.8333, 0.9877], ["S", 0.3074, 0.8357, 0.1073], ["Mo", 0.8058, 0.5013, 0.0481], ["S", 0.4724, 0.1673, 0.9869], ["S", 0.473, 0.1673, 0.1063], ["Mo", 0.9732, 0.8356, 0.0485], ["S", 0.64, 0.5015, 0.9877], ["S", 0.6389, 0.5006, 0.1078], ["Mo", 0.9733, 0.3342, 0.0488], ["S", 0.6401, 0.0002, 0.9874], ["S", 0.6382, 0.0018, 0.1071], ["Ga", 0.6169, 0.5303, 0.3469], ["Ga", 0.356, 0.508, 0.7577], ["Si", 0.9835, 0.2325, 0.4862], ["O", 0.8119, 0.6406, 0.3245], ["N", 0.7627, 0.697, 0.4363], ["N", 0.7099, 0.4358, 0.3929], ["O", 0.0072, 0.8742, 0.2722], ["O", 0.818, 0.9772, 0.5869], ["O", 0.8921, 0.6344, 0.2332], ["O", 0.2672, 0.3439, 0.3525], ["Si", 0.3359, 0.4802, 0.3947], ["O", 0.0058, 0.3966, 0.8386], ["N", 0.5074, 0.5954, 0.3792], ["O", 0.8887, 0.1293, 0.7068], ["O", 0.0848, 0.3792, 0.6378], ["N", 0.5778, 0.8664, 0.4563], ["Si", 0.0955, 0.0341, 0.294], ["O", 0.0583, 0.5152, 0.5486], ["N", 0.8055, 0.3358, 0.3015], ["N", 0.7026, 0.1999, 0.8784], ["Si", 0.7823, 0.1892, 0.6903], ["O", 0.6535, 0.1402, 0.731], ["O", 0.3284, 0.2818, 0.6214], ["Si", 0.9676, 0.0896, 0.3891], ["Ga", 0.5924, 0.2316, 0.4021], ["N", 0.2204, 0.7896, 0.5803], ["O", 0.4626, 0.9161, 0.8481], ["O", 0.148, 0.4161, 0.7395], ["O", 0.7533, 0.2999, 0.5174], ["N", 0.2189, 0.6812, 0.2173], ["Si", 0.3967, 0.9291, 0.5946], ["N", 0.1344, 0.9362, 0.4461], ["Si", 0.7359, 0.5795, 0.6156], ["O", 0.6308, 0.2266, 0.2142], ["O", 0.6448, 0.8489, 0.8586], ["O", 0.9782, 0.74, 0.7588], ["Ga", 0.4857, 0.1414, 0.7383], ["Si", 0.4485, 0.3769, 0.6643], ["O", 0.3538, 0.9202, 0.263], ["Ga", 0.6441, 0.7624, 0.7968], ["O", 0.9059, 0.5716, 0.834], ["O", 0.2761, 0.5531, 0.5766], ["Ga", 0.0461, 0.0184, 0.8328], ["N", 0.0697, 0.041, 0.7585], ["N", 0.5204, 0.9565, 0.5496], ["N", 0.6895, 0.1357, 0.4018], ["N", 0.3241, 0.0348, 0.6063], ["N", 0.9478, 0.1378, 0.8125], ["Si", 0.3629, 0.1916, 0.58], ["O", 0.0374, 0.0228, 0.3538], ["O", 0.2262, 0.5411, 0.3868], ["Ga", 0.1137, 0.321, 0.8039], ["Si", 0.1592, 0.8938, 0.6104], ["O", 0.8075, 0.9752, 0.4043], ["Si", 0.6859, 0.8893, 0.2501], ["O", 0.7287, 0.7662, 0.262], ["O", 0.3261, 0.4151, 0.4501], ["O", 0.5725, 0.4943, 0.6277], ["Si", 0.3656, 0.7808, 0.2551], ["O", 0.8133, 0.5922, 0.6686], ["Ga", 0.1253, 0.0613, 0.4946], ["Si", 0.7139, 0.027, 0.4397], ["N", 0.525, 0.3871, 0.2996], ["Si", 0.3586, 0.01, 0.3128], ["Ga", 0.6228, 0.2974, 0.2811], ["Si", 0.222, 0.6542, 0.5508], ["O", 0.8984, 0.5872, 0.4701], ["Si", 0.4512, 0.875, 0.491], ["O", 0.7132, 0.6412, 0.8033], ["O", 0.7292, 0.0073, 0.2943], ["N", 0.0686, 0.1529, 0.2608], ["O", 0.2013, 0.1219, 0.8695], ["O", 0.8136, 0.1023, 0.4911], ["N", 0.3247, 0.9268, 0.7484], ["Si", 0.9131, 0.0426, 0.7522], ["O", 0.5316, 0.257, 0.5734], ["Ga", 0.1399, 0.9284, 0.7378], ["Si", 0.6601, 0.365, 0.5393], ["O", 0.7355, 0.1597, 0.631], ["O", 0.0604, 0.6219, 0.3261], ["Ga", 0.9241, 0.136, 0.2207], ["Ga", 0.0539, 0.6416, 0.2499], ["O", 0.4088, 0.4725, 0.6988], ["Ga", 0.1142, 0.2957, 0.3079], ["O", 0.1374, 0.461, 0.2894], ["Ga", 0.8468, 0.2099, 0.8426], ["Ga", 0.2797, 0.8096, 0.6882], ["Si", 0.8546, 0.7317, 0.2712], ["N", 0.3988, 0.1858, 0.4103], ["N", 0.2675, 0.0917, 0.2993], ["N", 0.3031, 0.3917, 0.8152], ["N", 0.4645, 0.1953, 0.8064], ["O", 0.5235, 0.1308, 0.3213], ["O", 0.8864, 0.2777, 0.2137], ["Si", 0.2983, 0.997, 0.4218], ["Si", 0.1921, 0.5844, 0.3319], ["N", 0.2948, 0.1851, 0.5214], ["Si", 0.123, 0.4036, 0.5774], ["Si", 0.8856, 0.8866, 0.5699], ["O", 0.4534, 0.703, 0.7751], ["Si", 0.0501, 0.5653, 0.842], ["O", 0.3126, 0.7183, 0.4985], ["O", 0.3992, 0.9715, 0.4611], ["N", 0.6018, 0.4227, 0.4889], ["Ga", 0.3367, 0.2466, 0.826], ["Ga", 0.7665, 0.1637, 0.3354], ["O", 0.1082, 0.6232, 0.8993], ["Si", 0.0627, 0.4349, 0.6919], ["O", 0.9877, 0.3599, 0.454], ["O", 0.7794, 0.9706, 0.2001], ["Ga", 0.7092, 0.0524, 0.5742], ["O", 0.0424, 0.9317, 0.5924], ["O", 0.782, 0.7259, 0.5857], ["N", 0.1238, 0.8404, 0.6723], ["O", 0.9622, 0.2125, 0.3555], ["Ga", 0.9502, 0.797, 0.4554], ["O", 0.8943, 0.3607, 0.7015], ["O", 0.1779, 0.6499, 0.8032], ["Ga", 0.4073, 0.3111, 0.4707], ["O", 0.9482, 0.8324, 0.8492], ["Si", 0.8788, 0.6969, 0.8114], ["Ga", 0.9235, 0.4447, 0.4965], ["O", 0.432, 0.8743, 0.6477], ["O", 0.7747, 0.4937, 0.5744], ["O", 0.5177, 0.8103, 0.2356], ["O", 0.0474, 0.1547, 0.4449], ["Ga", 0.3519, 0.802, 0.7937], ["O", 0.7694, 0.8968, 0.7556], ["O", 0.339, 0.7134, 0.3122], ["Ga", 0.8582, 0.4927, 0.3432], ["O", 0.4812, 0.2702, 0.696], ["Ga", 0.9796, 0.6617, 0.695], ["N", 0.0614, 0.2633, 0.5419], ["O", 0.3015, 0.9239, 0.3667], ["Ga", 0.3734, 0.2543, 0.3396], ["O", 0.1186, 0.6057, 0.6904], ["Ga", 0.6179, 0.735, 0.4269], ["Ga", 0.5285, 0.1083, 0.8472], ["O", 0.9347, 0.9131, 0.5089], ["Si", 0.7327, 0.5325, 0.4485], ["H", 0.879, 0.3153, 0.2486], ["H", 0.5699, 0.2053, 0.1846], ["H", 0.2069, 0.5889, 0.204], ["H", 0.7275, 0.2395, 0.2058], ["H", 0.7276, 0.3024, 0.8825], ["H", 0.0656, 0.6728, 0.9147], ["H", 0.5372, 0.8876, 0.8586], ["H", 0.6601, 0.8072, 0.8885]]}, "definitions": "The barrier for holes is the channel's valence edge less the insulator's, and that for electrons is the insulator's conduction edge less the channel's. By our own rule, the glass's valence edge passes over one filled level for every 20 anions, which in oxides usually puts it 0.2 to 0.7 eV under the highest, and with nitrogen can put it further. Its conduction edge passes over up to as many empty levels that are spread over fewer than ten atoms.", "run_times": ["r²SCAN and HSE06 on the channel in our DFT code, 2 runs (3 to 12 atoms): 8 to 30 s each on 16 vCPUs (AMD EPYC, Intel Xeon).", "melt, quench and vibrations of the glass with PET-MAD, 6 runs (126 atoms): 2,041 to 3,072 s each on 4 vCPUs (AMD EPYC).", "r²SCAN relaxation of the glass in our DFT code, 6 runs (126 atoms): 145 to 223 s each on 16 vCPUs (AMD EPYC).", "levels of the glass in our DFT code, once with HSE06 and twice with dielectric-dependent PBE0, 6 runs (126 atoms): 369 to 1,123 s each on 16 vCPUs (AMD EPYC, Intel Xeon).", "melt and quench of the film with PET-MAD, 16 runs (148 atoms): 1,185 to 3,159 s each on 4 vCPUs (AMD EPYC, Intel Xeon).", "relaxation of the sheet on the film with PET-MAD and D3, 16 runs (184 atoms): 229 to 668 s each on 4 vCPUs (AMD EPYC, Intel Xeon).", "r²SCAN+rVV10 relaxation of the stack in our DFT code, 16 runs (184 atoms): 61 to 153 s each on 16 vCPUs (AMD EPYC)."]}